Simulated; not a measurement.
{"formula": "Ba3Ho4O9", "space_group": "R32", "property": "refractive index and optical absorption", "method": {"name": "r²SCAN by independent particles, moved to HSE06's gap, without excitons, local fields, phonons or spin–orbit coupling", "program": "our DFT code"}, "notes": ["The 4f electrons of Ho are held in the core, so every transition from or to them is missing, and the real crystal can absorb light below these onsets.", "The remaining notes are on the crystal's structure and ground state.", "Ho is calculated as trivalent, with its 4f electrons held in the core, so their moment and levels are left out. Its PAW file is pslibrary's, regenerated with an added f projector that was set by agreement with VASP.", "The gap in r²SCAN is usually too narrow, but the 4f levels that are left out, above all Pr's and Tb's, can really lie inside a wide gap, and make the real one narrower still."], "caution": "The crystal's structure or ground state is in some doubt; see the notes after the results.", "structure": {"cell": {"a": 6.066, "c": 25.263}, "sites": [["Ba", "3a", 0, 0, 0], ["Ba", "6c", 0, 0, 0.4174], ["Ho", "6c", 0, 0, 0.1568], ["Ho", "6c", 0, 0, 0.2819], ["O", "9d", 0.4393, 0, 0], ["O", "18f", 0.0135, 0.5643, 0.4438]], "relaxed_in": "r²SCAN", "starting_structure": "a calculated one from the Materials Project"}, "values": {"refractive_index_at_long_wavelengths": 1.94, "electronic_permittivity": 3.75, "refractive_index_at_589_nm": 1.97, "refractive_index_at_589_nm_by_polarisation": {"across c": 1.96, "along c": 1.99}, "birefringence_at_long_wavelengths": 0.026, "birefringence_at_589_nm": 0.031, "abbe_number": 37, "onset_of_direct_absorption_at_1_per_μm_eV": 4.89, "onset_above_band_gap_eV": 0.15, "onset_of_direct_absorption_at_10_per_μm_eV": 5.14, "direct_absorption_at_589_nm_per_μm": 0, "efficiency_of_an_ideal_solar_cell_0.5_μm_thick_by_direct_absorption_percent": 0.0}, "ground_state": {"method": "r²SCAN", "program": "our DFT code", "energy_above_hull_meV_per_atom": 24, "magnetic_order_without_4f_moments": "none"}, "notes_on_the_results": {"notes": ["Every transition is moved up by 0.91 eV, which makes the least direct gap 4.74 eV, as in HSE06. That is also its band gap.", "The transition across r²SCAN's least direct gap, at Γ, is weak: its Kane energy 2|p|²/m is 0.86 eV, as a mean over polarisations (0.00 across c and 2.6 along c). The first transition at that point whose mean Kane energy is 1 eV or more lies 1.42 eV higher.", "Some polarisation reaches 1 per μm at 4.76 eV, and at 5.00 eV all of them do, a spread of 0.24 eV. By axis, it is first reached at 5.00 eV across c and 4.76 eV along c.", "Up to 12 eV, the mean ε₂, smoothed, has peaks of 0.98 at 5.3 eV, 4.8 at 7.3 eV, 4.7 at 8.3 eV and 4.8 at 9.5 eV.", "The onsets share the error of HSE06's gap. In our tests on crystals other than halides to which it gave 4 to 6 eV, HSE06 missed 14 measured band gaps by 0.4 eV on average, nearly always too narrow, and 28 edges of absorption by as much, either way.", "The remaining notes are on the crystal's structure and ground state.", "The crystal's relaxation began in space group R3 with 16 atoms in the primitive cell, and ended within 0.03 Å of the higher symmetry of space group R32.", "The crystal lies 24 meV per atom above another structure of this formula, one from our own calculations in space group R-3c."], "on_the_method": {"known_error": "We have no test with 4f electrons held in the core, and in our tests on 54 other crystals with direct gaps over 1.2 eV, it missed the refractive index measured below the gap by 3% on average."}}, "run_times": {"this_property": ["Our DFT code, HSE06 single point with band energies (16 atoms, 25 k-points, bands at 7 k-points): 2.4 min on 16 vCPUs (AMD EPYC).", "Our DFT code, r²SCAN single point with independent-particle optics, 2 runs (16 atoms, 81 k-points): 27 s (1 k-point for the optics, 66 empty bands) and 11 min (90 empty bands) on 4 vCPUs (AMD EPYC).", "Together these used 85 vCPU-minutes."]}}